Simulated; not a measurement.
{"formula": "LiBr", "space_group": "Fm-3m", "property": "the thermal expansion, the Grüneisen parameter, and the volume and bulk modulus when warm", "method": {"name": "quasi-harmonic phonons, starting from the crystal as relaxed in r²SCAN", "program": "The DFT code; the learned potential PET-OMAD; the learned potential PET-MAD; the learned potential PET-OMat", "settings": {"functional": "PBEsol", "axes": false}, "run_in": "PBEsol", "by_quantity": ["bulk modulus: PBEsol, Reuss's bound at 300 K, on the crystal relaxed again in that", "Grüneisen parameter, linear thermal expansion: PBEsol, quasi-harmonic to first order, at 300 K, on the crystal relaxed again in that", "heat capacity: PBEsol, quasi-harmonic to first order, at constant pressure, with the electrons' part, if any, at 300 K, on the crystal relaxed again in that"], "in_general": "Phonons at a few wavevectors are calculated with the crystal pulled and pushed, after relaxing it in the chosen functional. Grüneisen's relation gives the expansion, at the volume of 0 K. Further anharmonicity and magnetic disorder are left out. For 50 simple crystals at 300 K, PBEsol and r²SCAN were typically 5–10% off measurement, and one time in ten a quarter off (Adachi, 2009; Corruccini and Gniewek, 1961; others). The DFT code gives the forces and stresses. Our own scripts take the compliance and the phonons by finite differences, and sum over the modes. Learned potentials, on structures that they relaxed, usually guide the choice of wavevectors and swelling.", "caveats": ["Learned potentials only chose its wavevectors and screened its stability.", "Here the full approximation takes each frequency as a straight line in the strain. In our test on seven cubic crystals, a fifth to a third of its rise over the first-order value came from that simplification.", "This first-order formula was chosen here over the full quasi-harmonic one because it matched measured expansions better, and this crystal may have been among those compared."]}, "caution": "Some of these results are doubtful; see the notes after them.", "values": {"mean_linear_thermal_expansion_at_300_K_by_PBEsol_in_10⁻⁶/K": 48.5, "mean_linear_thermal_expansion_from_300_to_1000_K_by_PBEsol_in_10⁻⁶/K": null, "mean_Grüneisen_parameter_at_300_K_by_PBEsol": 2.02, "thermal_pressure_coefficient_at_300_K_by_PBEsol_in_MPa/K": 3.95, "Reuss_bulk_modulus_at_300_K_by_PBEsol_in_GPa": "23.9 (and 28.8 at 0 K without vibrations)", "heat_capacity_at_constant_pressure_at_300_K_by_PBEsol_in_J/(K·mol_of_atoms)": 25.7, "volume_at_300_K_with_vibrations_by_PBEsol_in_Å³_per_atom": "20.8 (and 19.82 without them)", "mean_linear_thermal_expansion_at_300_K_in_the_full_quasi-harmonic_approximation_by_PBEsol_in_10⁻⁶/K": null, "share_of_the_positive_part_of_the_expansion_at_300_K_that_modes_with_a_negative_Grüneisen_parameter_cancel_by_PBEsol_in_%": 0}, "structure": {"cell": {"a": 5.481}, "sites": [["Li", "4a", 0, 0, 0], ["Br", "4b", 0.5, 0.5, 0.5]], "relaxed_in": "r²SCAN", "starting_structure": "a measured one from the Crystallography Open Database"}, "notes_on_the_results": {"notes": ["Thermal expansion, quasi-harmonic to first order, in the DFT code with PBEsol, after relaxing the crystal again in that method, to 19.82 Å³ per atom. The phonons are frozen waves at 2 special wavevectors, in supercells of up to 8 atoms, with the crystal pulled and pushed by up to 0.8%. The wavevectors were chosen by the learned potentials PET-OMAD and PET-MAD, which give 45.7 and 45.8 × 10⁻⁶/K for the mean coefficient, on structures that the potentials relaxed and DFT didn't. In our tests such a set typically missed a denser one's mean coefficient by 1%, and one time in ten by 4%.", "At 300 K the mean linear coefficient is 48.5 × 10⁻⁶/K. The mean coefficient is 34.2 at 100 K, 45.6 at 200 K and 49.7 at 400 K. By 500 K its mean length has changed by over 1.7%, beyond which this first-order theory isn't trusted. At face value, and if the crystal stays solid, it gives 50.2 at 500 K, 50.7 at 700 K, 50.9 at 1000 K, 51.0 at 1300 K and an average of 50.4 from 300 to 1000 K, which isn't counted as a result. The modes and the stiffness are kept as at 0 K, so a real crystal's coefficient usually rises further when hot.", "At 300 K the coefficient is the mean Grüneisen parameter, 2.02, times the heat capacity, 1.95 J/(K cm³), over three times the bulk modulus, 27.1 GPa by Reuss's bound, all at the volume that zero-point motion gives at 0 K. The first two multiply to the thermal pressure coefficient, by which the pressure rises at fixed volume: 3.95 MPa/K. The full quasi-harmonic approximation, which lets the crystal soften as it swells, gives 71.4 × 10⁻⁶/K, which differs by over 15%, and so isn't counted as a result. In our test on alkali halides it was, in PBEsol, 30 to 60% above measurement, and in r²SCAN 10 to 25%, while the first-order value was within 10% in both. Here the full approximation takes each frequency as a straight line in the strain. In our test on seven cubic crystals, a fifth to a third of its rise over the first-order value came from that simplification.", "The lower half of the modes, at 84 cm⁻¹ on average and with 98% of their kinetic energy on Br, have a Grüneisen parameter of 1.62, and add 20.2 × 10⁻⁶/K to the mean coefficient. For the upper half (219 cm⁻¹, 98% on Li) those are 2.47 and 28.4. In our test, a finer set of wavevectors typically moved such a parameter by under 0.1, but by up to 0.4, and a frequency by up to 6%. No mode at these wavevectors has a negative Grüneisen parameter.", "Zero-point motion changes the static crystal's volume by +1.67%, and warming to 300 K by a further +3.20%, which makes 20.80 Å³ per atom. That takes the bulk modulus from the static crystal's 28.8 GPa to 23.9. The heat capacity at 300 K is 23.6 J/(K·mol of atoms) at constant volume, and 25.7 at constant pressure.", "The calculated modes' frequencies follow, in cm⁻¹ at the volume of 0 K, with each one's Grüneisen parameter under an even pressure in brackets. At q = (1/4, 1/4, 1/4), which stands for 25.0% of the zone: 2 × 50 (2.38), 89 (1.43), 2 × 181 (3.05), 344 (0.96). At q = (3/4, 1/4, 1/4), which stands for 75.0% of the zone: 74 (1.49), 90 (1.78), 110 (1.12), 184 (3.00), 191 (2.86), 265 (1.51). Here q is in the reciprocal axes of the conventional cell.", "In DFT the crystal is stable at the wavevectors that were calculated, near the volume that zero-point motion gives it, and hasn't been tested elsewhere. It is stable throughout the zone in the learned potentials PET-OMAD, PET-MAD and PET-OMat, on structures that the potentials relaxed and DFT didn't. Left out are defects, melting and other changes of phase, and any anharmonicity beyond the modes' shift with strain."], "on_the_method": {"caveats": ["The wavevectors were chosen by the learned potentials PET-OMAD and PET-MAD, which give 45.7 and 45.8 × 10⁻⁶/K for the mean coefficient, on structures that the potentials relaxed and DFT didn't. In our tests such a set typically missed a denser one's mean coefficient by 1%, and one time in ten by 4%.", "The full quasi-harmonic approximation, which lets the crystal soften as it swells and here, as a simplification, takes each frequency as a straight line in the strain, gives 71.4 × 10⁻⁶/K, which differs by over 15%, and so isn't counted as a result. In our test on alkali halides it was, in PBEsol, 30 to 60% above measurement, and in r²SCAN 10 to 25%, while the first-order value was within 10% in both.", "For the upper half (219 cm⁻¹, 98% on Li) those are 2.47 and 28.4. In our test, a finer set of wavevectors typically moved such a parameter by under 0.1, but by up to 0.4, and a frequency by up to 6%."]}}, "run_times": {"this_calculation": ["PBEsol single point, 14 runs: from 1 s (2 atoms, 6×6×6 k-mesh) to 3 s (8 atoms, 72 k-points) on 4 vCPUs (Intel Xeon), summing to 21 s.", "PBEsol relaxation (2 atoms, 6×6×6 k-mesh, 3 steps): 1 s on 4 vCPUs (Intel Xeon).", "The learned potential PET-OMAD, relaxation, and quasi-harmonic phonons in supercells (2-atom unit cell): 24 s on 4 vCPUs (Intel Xeon).", "The learned potential PET-MAD, relaxation, and quasi-harmonic phonons in supercells (2-atom unit cell): 27 s on 4 vCPUs (Intel Xeon).", "The learned potential PET-OMat, relaxation, and quasi-harmonic phonons in supercells (2-atom unit cell): 23 s on 4 vCPUs (Intel Xeon).", "Together these used 6.4 vCPU-minutes."]}}